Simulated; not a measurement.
{"formula": "CaF2", "space_group": "Fm-3m", "property": "Seebeck coefficient against doping and temperature", "of": {"carriers": "electrons"}, "method": {"name": "Boltzmann equation at a constant relaxation time, on r²SCAN's bands with spin–orbit coupling", "program": "The DFT code and BoltzTraP2 26.3.1", "known_error": "In our only tests with gaps over 1 eV in r²SCAN, on three oxides and TiCoSb, whose gaps reach 2.2 eV, it fell short of all 14 measured coefficients, typically by a third."}, "notes": ["BoltzTraP2 interpolated the bands from 165 k-points that symmetry leaves distinct, and misses further points near the edges by about 1 meV.", "Each mass is that of one parabolic band with as many electrons and the same conductivity or Seebeck coefficient.", "While one sign of carrier conducts, the coefficient depends on how the relaxation time changes with energy, and not on its length. The second set of values has scattering in proportion to the density of states, which in doped crystals missed measurements by more, nearly always falling short, and sometimes had the wrong sign.", "The highest power factor is sought among the dopings of 10¹⁷ to 10²¹ per cm³ that give the coefficient the carriers' own sign, and leave the Fermi level within 0.5 eV of the gap.", "Doping only moves the Fermi level in the static crystal's bands, which is crude at 10²¹ per cm³. Phonon drag and polarons are left out, and whether the crystal can be so doped or so heated isn't calculated.", "The remaining notes are on the crystal's structure and ground state.", "The gap of a halide in r²SCAN is typically 25 to 35% too narrow, by our tests."], "caution": "Some of these results are doubtful; see the notes after them.", "values": {"net_doping_per_cm3": [1e+18, 1e+19, 1e+20, 1e+21], "seebeck_coefficient_microvolt_per_K": {"300 K": [-420, -228, -76, null], "600 K": [-510, -314, -136, null], "900 K": [-563, -366, -180, null]}, "seebeck_coefficient_with_scattering_by_density_of_states_microvolt_per_K": {"300 K": [-371, -184, -51, null], "600 K": [-462, -267, -99, null], "900 K": [-514, -317, -136, null]}, "conductivity_over_relaxation_time_1e18_per_ohm_m_s": {"300 K": [0.049, 0.49, 4.8, null], "600 K": [0.048, 0.48, 4.7, null], "900 K": [0.047, 0.47, 4.6, null]}, "fermi_level_above_the_conduction_band_bottom_eV": {"300 K": [-0.06, 0.01, 0.13, null], "600 K": [-0.18, -0.05, 0.12, null], "900 K": [-0.31, -0.13, 0.09, null]}, "conductivity_mass_in_electron_masses": {"300 K": [0.57, 0.57, 0.59, null], "600 K": [0.58, 0.58, 0.6, null], "900 K": [0.6, 0.6, 0.61, null]}, "seebeck_mass_in_electron_masses": {"300 K": [0.56, 0.56, 0.57, null], "600 K": [0.57, 0.57, 0.57, null], "900 K": [0.57, 0.57, 0.58, null]}, "highest_power_factor_over_relaxation_time_1e10_W_per_m_K2_s": {"300 K": 3.1, "600 K": 8.7, "900 K": 16}, "doping_at_that_power_factor_per_cm3": {"300 K": 4e+19, "600 K": 1e+20, "900 K": 2e+20}, "seebeck_coefficient_at_that_power_factor_microvolt_per_K": {"300 K": -130, "600 K": -136, "900 K": -132}, "gap_of_these_bands_eV": 8.03}, "structure": {"cell": {"a": 5.439}, "sites": [["Ca", "4a", 0, 0, 0], ["F", "8c", 0.25, 0.25, 0.25]], "relaxed_in": "r²SCAN", "starting_structure": "a measured one from the Crystallography Open Database"}, "ground_state": {"method": "r²SCAN", "program": "dft", "energy_above_hull_meV_per_atom": 0, "magnetic_order": "none"}, "notes_on_the_results": {"notes": ["The bands have a gap of 8.03 eV, against a gap of 8.03 eV without spin–orbit coupling.", "Within 0.3 eV of their bottom, the conduction bands have minima at Γ (one valley).", "A null Seebeck coefficient at one doping is where the Fermi level would lie over 0.5 eV beyond the gap, which wasn't calculated.", "The remaining notes are on the crystal's structure and ground state.", "Only estimates put some other structures of this formula higher, so one may still be lower. They rest partly on a stored DFT result in the DFT code's r²SCAN+rVV10, shifted by a fit to the scale of the DFT code's r²SCAN, and partly on a structure that a learned potential relaxed, and DFT didn't."]}, "run_times": {"this_property": ["r²SCAN+SOC single point with band energies, 3 runs (3 atoms, 6×6×6 k-mesh): from 2 s (bands at 8 k-points) to 8 s (bands at 148 k-points) on 4 vCPUs (Intel Xeon), summing to 14 s.", "BoltzTraP2, band interpolation and Boltzmann transport (3 atoms, 5 bands, 165 irreducible k-points): 17 s on 4 vCPUs (AMD EPYC).", "BoltzTraP2, band interpolation and search for valleys (3 atoms, 5 bands, 165 irreducible k-points): 8 s on 4 vCPUs (AMD EPYC).", "Together these used 2.6 vCPU-minutes."]}}